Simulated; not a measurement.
{"formula": "CuGeTeO6", "space_group": "C2/c", "property": "band gap", "method": {"name": "HSE06, without phonons or spin–orbit coupling, but for the values that name the coupling", "program": "dft", "known_error": "In our tests on nine magnetic oxides of copper, HSE06's gap was always wider than the measured one, by 1.4 eV on average."}, "notes": ["Whether the gap is direct is judged in the zone of the magnetic cell, which is twice as large as the crystal's primitive cell and folds its bands.", "Excitations within a partly filled d shell can absorb light far below this gap.", "That is with the moments along c, and is only an estimate, since a magnet's band edges may be other states in the two methods.", "The remaining notes are on the crystal's structure and ground state.", "r²SCAN can choose the wrong magnetic order, or give one to a crystal that really has none."], "values": {"band_gap_eV": 3.82, "gap_type": "indirect", "least_direct_gap_eV": 3.87, "band_gap_with_spin_orbit_eV": 3.81, "sizes_of_the_largest_moments_within_atomic_spheres_μB": {"Cu": 0.8}}, "structure": {"cell": {"a": 4.943, "b": 8.72, "c": 9.038, "beta": 91.68}, "sites": [["Cu", "4a", 0, 0, 0], ["Ge", "4e", 0, 0.3608, 0.25], ["Te", "4e", 0, 0.6926, 0.25], ["O", "8f", 0.1495, 0.4781, 0.8649], ["O", "8f", 0.182, 0.21, 0.361], ["O", "8f", 0.1826, 0.1509, 0.8696]], "relaxed_in": "r²SCAN", "starting_structure": "a calculated one from the Alexandria database"}, "ground_state": {"method": "r²SCAN", "program": "dft", "energy_above_hull_meV_per_atom": 36, "band_gap_eV": 1.16, "band_gap_with_spin_orbit_eV": 1.15, "magnetic_order": "antiferromagnetic"}, "notes_on_the_results": {"notes": ["The gap with spin–orbit coupling is HSE06's, less the 0.01 eV that the coupling takes from the gap in r²SCAN on this structure.", "The remaining notes are on the crystal's structure and ground state.", "The crystal's relaxation began in space group P-31c with 18 atoms in the primitive cell, and didn't keep that symmetry."]}, "run_times": {"this_property": ["HSE06 single point with band energies (36 atoms, 20 k-points, bands at 8 k-points, spin-polarised): 2.6 min on 16 vCPUs (AMD EPYC)."]}}